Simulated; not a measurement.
{"formula": "Li2CuNpS4", "space_group": "P2/m", "property": "relaxed structure and formation energy", "method": {"name": "r²SCAN", "program": "dft", "known_error": "On compounds of Pa to Cm in our tests, with or without rVV10, it missed over 50 measured formation enthalpies by 0.07 to 0.08 eV per atom and 147 volumes by 2.2% on average."}, "notes": ["A learned potential took the relaxation's first steps, and DFT finished it. No distortion of lower symmetry was looked for, except any that an order of spins or orbitals brings, so the crystal may be unstable against one.", "The values with spin–orbit coupling rest on a further run, with no atom moved and the spins started along c. All the others leave it out. With Pa to Cm we haven't tested the coupling's effect on the formation energy against measurement, and it can differ much between functionals and between programs.", "The hull is built from a list of measured and predicted phases of these elements, in the same method. Most of those were relaxed by a learned potential and then loosely by DFT, which in a few left the potential's cell as it was.", "In our tests the cohesive energies of 22 transition metals missed by 0.4 eV per atom on average, and a compound carries its elements' errors in proportion.", "In our tests the cohesive energies of Th to Cm missed by up to 1 eV per atom.", "A label such as Li1 counts that element's sites, in the structure's order.", "The formation energy is relative to bcc Li, fcc Cu, α-Np and orthorhombic S₈.", "Our list of phases has no other structure of this formula, so none was compared.", "A partly filled 5f shell has several states in r²SCAN, and a calculation can end in one that is up to 0.1 eV per atom above the lowest, with another gap and another ranking of the magnetic orders.", "The moments on neptunium are the spins alone, without the orbital moment, which opposes the spin and is usually as large or larger. The real moments on neptunium, and their order, may be quite different, or they may vanish.", "Neptunium has no stable isotope, so this crystal is radioactive.", "r²SCAN can give a metal moments that are too large, or that the real one lacks, and can choose the wrong order."], "caution": "Some of these results are doubtful; see the notes after them.", "structure": {"cell": {"a": 6.156, "b": 3.871, "c": 6.463, "beta": 107.12}, "sites": [["Li", "1a", 0, 0, 0], ["Li", "1e", 0.5, 0.5, 0], ["Cu", "1f", 0, 0.5, 0.5], ["Np", "1g", 0.5, 0, 0.5], ["S", "2m", 0.2446, 0, 0.7517], ["S", "2n", 0.2292, 0.5, 0.2639]], "relaxed_in": "r²SCAN", "before_relaxation": {"source": "a calculated one from the Alexandria database", "space_group": "P2/m", "cell": {"a": 6.057, "b": 3.864, "c": 6.476, "beta": 107.08}, "sites": [["Li", "1a", 0, 0, 0], ["Li", "1e", 0.5, 0.5, 0], ["Cu", "1f", 0, 0.5, 0.5], ["Np", "1g", 0.5, 0, 0.5], ["S", "2m", 0.2521, 0, 0.7529], ["S", "2n", 0.2383, 0.5, 0.263]]}}, "values": {"formation_energy_eV_per_atom": -1.27, "energy_above_hull_meV_per_atom": 90, "cohesive_energy_eV_per_atom": 4.17, "band_gap_eV": 0.0, "states_at_fermi_level_per_eV_per_atom": 0.18, "unenhanced_sommerfeld_coefficient_mJ_per_K2_per_mol_of_atoms": 0.43, "density_g_per_cm3": 4.99, "volume_Å3_per_atom": 18.4, "magnetic_order": "antiferromagnetic", "kind_of_order_is_decided_in_this_method": true, "net_moment_μB_per_formula_unit": 0.0, "formation_energy_with_spin_orbit_eV_per_atom": -1.268, "band_gap_with_spin_orbit_eV": 0.0, "states_at_fermi_level_with_spin_orbit_per_eV_per_atom": 0.18, "dimensions_of_bonding": 3, "is_polar": false, "nearest_neighbours_Å": {"Cu–S": 2.36, "Li–S": 2.5, "Np–S": 2.57}, "neighbours": {"Li1": "6 S (2 at 2.50 and 4 at 2.69 Å) [LiS₆ octahedron, angles 84 to 96°]", "Li2": "6 S (4 at 2.70 and 2 at 2.71 Å) [LiS₆ octahedron]", "Cu": "6 S (2 at 2.36 and 4 at 2.69 Å, the nearest two 180° apart) [CuS₆ octahedron, uneven bonds, angles 87 to 93°]", "Np": "6 S (2 at 2.57 and 4 at 2.71 Å) [NpS₆ octahedron]", "S1": "3 Li (1 at 2.50 and 2 at 2.70 Å), 1 Np at 2.57 Å and 2 Cu at 2.69 Å", "S2": "1 Cu at 2.36 Å, 3 Li (2 at 2.69 and 1 at 2.71 Å) and 2 Np at 2.71 Å"}, "shortest_distances_of_other_pairs_Å": {"Li–Li": 3.64, "Cu–Np": 3.64, "Li–Cu": 3.75, "Li–Np": 3.75, "Cu–Cu": 3.87, "Np–Np": 3.87}, "lowest_mixture_of_other_formulas": [{"formula": "Li2NpS3", "space_group": "Cmmm", "share_of_atoms": 0.75, "formation_energy_eV_per_atom": -1.715, "structure_is_from": "our own calculations"}, {"formula": "CuS", "space_group": "R-3m", "share_of_atoms": 0.25, "formation_energy_eV_per_atom": -0.293, "structure_is_from": "our own calculations"}], "energy_above_that_mixture_meV_per_atom": 90}, "notes_on_the_results": {"notes": ["The states at the Fermi level are averaged over about 0.1 eV. Its bands overlap so little that this average may be what gives it most of them, so they and the Sommerfeld coefficient are only rough.", "Through its 6 S, Li1 shares edges with 6 Li, 4 Cu and 2 Np, and corners with 6 Np. Through its 6 S, Li2 shares edges with 6 Li, 2 Cu and 4 Np, and corners with 6 Cu. Through its 6 S, Cu shares edges with 6 Li, 2 Cu and 4 Np, and corners with 6 Li. Through its 6 S, Np shares edges with 6 Li, 4 Cu and 2 Np, and corners with 6 Li.", "The CuS in the mixture lies 8 meV per atom below a measured form, which is in space group P6_3/mmc (COD 9009723).", "It has no gap, as the valence and conduction bands overlap, by at least 0.11 eV. r²SCAN puts the filled 5f levels of neptunium too high and the empty ones too low, which can close a gap.", "With spin–orbit coupling it has no gap, as the valence and conduction bands overlap by at least 0.03 eV. Without it there is none, as they overlap by at least 0.11 eV. The two overlaps come from different k-points, so a change in them needn't all be the coupling's.", "Its bands, in r²SCAN, touch or overlap only slightly, and that functional can close a real gap."]}, "run_times": {"relaxation_and_ground_state": ["The learned potential PET-OMat, first guess at the structure, which DFT may not use (8 atoms): 9 s on 4 vCPUs (AMD EPYC).", "r²SCAN single point, 2 runs (8 atoms): 48 s (60 k-points, spin-polarised) and 57 s (300 k-points, light settings) on 4 vCPUs (Intel Xeon).", "r²SCAN single point, 15 runs (spin-polarised): from 28 s (8 atoms, 300 k-points, light settings) to 12 min (16 atoms, 308 k-points) on 16 vCPUs (Intel Xeon), summing to 53 min.", "r²SCAN relaxation, 3 runs (spin-polarised, 8 steps): from 3.9 min (8 atoms, 280 k-points) to 19 min (8 atoms, 616 k-points) on 16 vCPUs (Intel Xeon), summing to 37 min.", "r²SCAN relaxation, with its SCF unconverged, 2 runs (spin-polarised): 2.1 min (8 atoms, 616 k-points) and 2.6 min (16 atoms, 144 k-points) on 16 vCPUs (Intel Xeon).", "r²SCAN single point with band energies, 3 runs (16 atoms, 308 k-points, spin-polarised): from 7.9 min (bands at 34 k-points) to 9.5 min (bands at 49 k-points) on 16 vCPUs (Intel Xeon), summing to 26 min.", "r²SCAN single point with density of states (16 atoms, 70 k-points, 560-point k-mesh for the density of states, spin-polarised): 4.0 min on 16 vCPUs (Intel Xeon).", "r²SCAN+SOC single point with density of states (16 atoms, 70 k-points, 560-point k-mesh for the density of states): 21 min on 16 vCPUs (Intel Xeon).", "r²SCAN+SOC single point with band energies (16 atoms, 70 k-points, bands at 14 k-points): 24 min on 16 vCPUs (Intel Xeon).", "Together these used 46 vCPU-hours."]}}